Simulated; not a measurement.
{"formula": "BaSr2AlO4F", "space_group": "I4/mcm", "property": "orbital make-up of the electronic states", "method": {"name": "r²SCAN, with Löwdin's projections of the states", "program": "our DFT code", "known_error": "In our tests on 61 crystals, our DFT code and VASP agreed within 0.05 eV on a centre and 1 point on a share nine times in ten, but another choice of orbitals often changes a share by 10 to 60% of itself, and typically moves a centre by 0.1 eV, or by 0.3 for an early metal's d and 0.7 for a metal's p."}, "notes": ["Our DFT code projects the states on free atoms' orbitals, made orthogonal by Löwdin's method, and our own script averages over energy, so counts and shares are approximate.", "A shell's centre is the mean energy of the middle 80% of its filled states, over all its element's atoms, and its marks are the means around their 10% and 90% points. Its count includes its share of the bonds, so a formally empty shell has one too.", "What a shell has below the lowest energy that is counted, as in the 2s bands of N, O and F, is left out, so its count can be short.", "Energies are from the valence-band top, and states are counted down to −12 eV, or −17 for Ba 5p. A shell may have gaps between its marks, so its centre is a mean and needn't be a level. Weight in a distant band can pull a mark far out, and the centre too.", "The shares of the highest filled and the lowest empty state are means over any states that are degenerate with them. Those within 0.3 eV can differ, since a flatter band nearby can outweigh that state.", "The rest of the states lies in shells that aren't named, such as most elements' outer s, or in no orbital, as between the atoms. Most metals' empty p shells aren't projected on, so their neighbours' counts and shares take in part of that weight.", "The empty d shells of Ba and Sr are projected on for the shares, and not for the counts.", "The d shells of Ba and Sr are wide enough to take in part of the neighbours' states, so their weight in the filled states can be too high.", "These states are calculated without spin–orbit coupling, which would split Ba 5p.", "The remaining notes are on the crystal's structure and ground state.", "The gap in r²SCAN is typically 20 to 30% too narrow, by our tests."], "structure": {"cell": {"a": 6.901, "c": 11.207}, "sites": [["Ba", "4a", 0, 0, 0.25], ["Sr", "8h", 0.1688, 0.6688, 0], ["Al", "4b", 0, 0.5, 0.25], ["O", "16l", 0.1384, 0.6384, 0.3535], ["F", "4c", 0, 0, 0]], "relaxed_in": "r²SCAN", "starting_structure": "a calculated one from the Materials Cloud three-dimensional crystals database, as copied in the data set Massive Atomic Diversity"}, "values": {"filled_shells": {"Ba 5p": {"electrons_per_atom": 5.9, "centre_eV": -10.86, "lower_mark_eV": -11.1, "upper_mark_eV": -10.1}, "Al 3p": {"electrons_per_atom": 0.7, "centre_eV": -2.52, "lower_mark_eV": -4.2, "upper_mark_eV": -1.8}, "O 2p": {"electrons_per_atom": 5.3, "centre_eV": -1.55, "lower_mark_eV": -3.1, "upper_mark_eV": -0.5}, "F 2p": {"electrons_per_atom": 5.8, "centre_eV": -4.6, "lower_mark_eV": -4.9, "upper_mark_eV": -4.2}}, "shares_within_0.3_eV_of_the_valence_band_top_percent": {"O 2p": 94, "Sr 4d": 3, "Ba 5d": 1, "the rest": 2}, "shares_within_0.3_eV_of_the_conduction_band_bottom_percent": {"Sr 4d": 49, "Ba 5d": 31, "O 2p": 4, "Al 3p": 4, "F 2p": 1, "the rest": 12}, "shares_of_the_highest_filled_state_percent": {"O 2p": 97, "Sr 4d": 1, "the rest": 2}, "shares_of_the_lowest_empty_state_percent": {"Sr 4d": 50, "Ba 5d": 36, "O 2p": 3, "Al 3p": 3, "F 2p": 1, "the rest": 7}}, "ground_state": {"method": "r²SCAN", "program": "our DFT code", "energy_above_hull_meV_per_atom": 0, "magnetic_order": "none"}, "notes_on_the_results": {"notes": ["The highest energy at which Ba 5p holds most of the states is −10.69 eV, and the next band begins 5.70 eV above that."]}, "run_times": {"this_property": ["Our DFT code, r²SCAN single point with density of states, 2 runs (18 atoms, 5×5×5 k-mesh, 10×10×10 k-mesh for the density of states): 20 to 23 s each on 16 vCPUs (Intel Xeon).", "Of these, the runs added for the analysis of the shells used 6.1 vCPU-minutes.", "Of these, the runs added for the analysis of the band edges used 5.3 vCPU-minutes."]}}